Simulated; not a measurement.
{"formula": "CsPbCuS2", "space_group": "P2/c", "property": "orbital make-up of the electronic states", "method": {"name": "r²SCAN+rVV10, with Löwdin's projections of the states", "program": "our DFT code", "known_error": "In our tests on 61 crystals, our DFT code and VASP agreed within 0.05 eV on a centre and 1 point on a share nine times in ten, but another choice of orbitals often changes a share by 10 to 60% of itself, and typically moves a centre by 0.1 eV, or by 0.3 for an early metal's d and 0.7 for a metal's p."}, "notes": ["Our DFT code projects the states on free atoms' orbitals, made orthogonal by Löwdin's method, and our own script averages over energy, so counts and shares are approximate.", "A shell's centre is the mean energy of the middle 80% of its filled states, over all its element's atoms, and its marks are the means around their 10% and 90% points. Its count includes its share of the bonds, so a formally empty shell has one too.", "Energies are from the valence-band top, and states are counted down to −12 eV, or −17 for Cs 5p, Pb 6s, Pb 6p and S 3p. A shell may have gaps between its marks, so its centre is a mean and needn't be a level. Weight in a distant band can pull a mark far out, and the centre too.", "The shares of the highest filled and the lowest empty state are means over any states that are degenerate with them. Those within 0.3 eV can differ, since a flatter band nearby can outweigh that state.", "The rest of the states lies in shells that aren't named, such as most elements' outer s, or in no orbital, as between the atoms. Most metals' empty p shells aren't projected on, so their neighbours' counts and shares take in part of that weight.", "The empty d shell of Cs isn't projected on, so the other atoms' shares take in part of that weight.", "These states are calculated without spin–orbit coupling, which would split Cs 5p and Pb 6p.", "The remaining notes are on the crystal's structure and ground state.", "r²SCAN+rVV10 puts Cu's and Ag's filled d levels too high, so such a compound's gap is typically 0.6 to 1.1 eV too narrow, and can close.", "With spin–orbit coupling a gap in r²SCAN+rVV10 is usually too narrow, so it needn't be nearer the real one than the gap without."], "structure": {"cell": {"a": 8.075, "b": 5.059, "c": 8.001, "beta": 110.31}, "sites": [["Cs", "2e", 0, 0.2591, 0.25], ["Pb", "2f", 0.5, 0.9111, 0.25], ["Cu", "2b", 0.5, 0.5, 0], ["S", "4g", 0.2862, 0.249, 0.9989]], "relaxed_in": "r²SCAN+rVV10", "starting_structure": "a calculated one from the Alexandria database"}, "values": {"filled_shells": {"Cs 5p": {"electrons_per_atom": 6.0, "centre_eV": -8.48, "lower_mark_eV": -8.7, "upper_mark_eV": -8.2}, "Pb 6s": {"electrons_per_atom": 1.9, "centre_eV": -7.41, "lower_mark_eV": -9.9, "upper_mark_eV": -1.2}, "Pb 6p": {"electrons_per_atom": 1.7, "centre_eV": null, "lower_mark_eV": null, "upper_mark_eV": -1.3}, "Cu 3d": {"electrons_per_atom": 9.7, "centre_eV": -2.19, "lower_mark_eV": -3.6, "upper_mark_eV": -1.0}, "S 3p": {"electrons_per_atom": 4.9, "centre_eV": -2.45, "lower_mark_eV": -4.7, "upper_mark_eV": -0.7}}, "shares_within_0.3_eV_of_the_valence_band_top_percent": {"S 3p": 55, "Cu 3d": 26, "Pb 6s": 12, "Pb 6p": 2, "the rest": 6}, "shares_within_0.3_eV_of_the_conduction_band_bottom_percent": {"Pb 6p": 62, "S 3p": 8, "the rest": 30}, "shares_of_the_highest_filled_state_percent": {"S 3p": 58, "Cu 3d": 23, "Pb 6s": 13, "the rest": 5}, "shares_of_the_lowest_empty_state_percent": {"Pb 6p": 61, "S 3p": 6, "the rest": 33}}, "ground_state": {"method": "r²SCAN+rVV10", "program": "our DFT code", "energy_above_hull_meV_per_atom": 59, "magnetic_order": "none"}, "notes_on_the_results": {"notes": ["Part of Pb 6p lies far down, among the s bands, which pull its lower mark down to −10.6 eV, and can pull its centre too, which comes out at −3.54 eV, so neither is given as a value.", "The highest energy at which Cs 5p holds most of the states is −8.28 eV, with no empty range between that and the next filled states."]}, "run_times": {"this_property": ["Our DFT code, r²SCAN+rVV10 single point with density of states (10 atoms, 80 k-points, 704-point k-mesh for the density of states): 38 s on 16 vCPUs (Intel Xeon)."]}}